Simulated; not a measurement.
{"formula": "InN", "space_group": "P6_3mc", "property": "sound speeds, the Debye temperature, and rough estimates of the thermal conductivity", "method": {"name": "Christoffel's equation for sound, starting from the crystal as relaxed in BEEF-vdW", "program": "VASP 6.6.1", "run_in": "BEEF-vdW", "by_quantity": ["Debye temperature, longitudinal speed of sound, transverse speed of sound: BEEF-vdW, from the elastic constants"], "in_general": "The elastic constants, from strained cells in the ground state's own method, give the speeds and the Debye temperature. Cahill's model gives the conductivity of a glass, and Slack's formula a rough one for the crystal, with no scattering calculated and the anharmonicity guessed from Poisson's ratio. In our test on 51 measured crystals, with r²SCAN's elastic constants, Slack's was typically off by a factor of 2.6, either way. The ground state's own program gives the stresses. Our own scripts fit the elastic constants to them, and apply the published formulas."}, "structure": {"cell": {"a": 3.595, "c": 5.819}, "sites": [["In", "2b", "1/3", "2/3", 0], ["N", "2b", "1/3", "2/3", 0.3784]], "relaxed_in": "BEEF-vdW", "starting_structure": "a measured one from the Crystallography Open Database"}, "values": {"longitudinal_sound_speed_of_a_polycrystal_in_km/s": 5.32, "shear_sound_speed_of_a_polycrystal_in_km/s": 2.84, "Debye_mean_of_the_sound_speeds_in_km/s": 3.16, "highest_sound_speed_in_any_direction_in_km/s": 5.52, "lowest_sound_speed_in_any_direction_in_km/s": 2.66, "acoustic_impedance_of_a_polycrystal_in_MRayl": 34.9, "Debye_temperature_from_the_elastic_constants_in_K": 372, "least_lattice_thermal_conductivity_at_300_K_by_Cahill's_model_in_W/(m_K)": 0.86, "lattice_thermal_conductivity_at_300_K_by_Slack's_formula_in_W/(m_K)": null}, "notes_on_the_results": {"notes": ["Sound, from the elastic constants by VASP's BEEF-vdW: in a polycrystal 5.32 km/s lengthwise and 2.84 in shear, from a bulk modulus of 115 GPa, a shear modulus of 52.9 GPa and a density of 6.57 g/cm³. Its acoustic impedance is 34.9 MRayl.", "The three waves' speeds in km/s are 5.42, 2.85 and 2.66 along a; 5.52, 2.66 and 2.66 along c. Over all directions they range from 2.66 to 5.52.", "Debye temperature: 372 K, from a mean speed of 3.16 km/s, which is over the single crystal's directions and weights the slowest waves most.", "Cahill's model gives 0.86 W/(m K) at 300 K for the conductivity that its lattice would have as a glass, which is roughly the least that it could have.", "In BEEF-vdW it is a metal, whose electrons carry and scatter heat, so Slack's estimate is left out."]}, "run_times": {"this_calculation": ["The learned potential PET-OMat, finite-difference Hessian to precondition DFT's relaxation, 4 runs (4 atoms): 9 s each on 4 vCPUs (AMD EPYC), summing to 36 s.", "VASP, BEEF-vdW relaxation in a fixed cell for the elastic constants, 4 runs (4 atoms, 5,733 k-points, 3 steps): 4.3 to 17 min each on 16 vCPUs (AMD EPYC), summing to 42 min.", "Together these used 11 vCPU-hours."]}}